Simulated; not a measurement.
{"reaction": "Rh(EtCp)(C2H4)2 → Rh(EtCp)(C2H4) + C2H4", "what": "Loss of C2H4 from (ethylcyclopentadienyl)bis(ethylene)rhodium as a neutral molecule, in the gas", "ligands": {"EtCp": "ethylcyclopentadienyl", "C2H4": "ethylene"}, "about": "Each species is calculated as one uncharged molecule in vacuum, in its lowest form found, whatever its form in a real solid, liquid or vapour. Molecules are chosen to fill series, and some have never been made.", "series": ["Loss of C2H4 from Rh(C2H4)2Z as a neutral molecule, in the gas"], "method": {"program": "The DFT code, in Gaussian basis sets, with all electrons and scalar relativity (X2C).", "structures": "Shapes, conformers and spins were searched with the learned potential OrbMol-v2. The lowest few of each spin were then relaxed in PBE0-D3(BJ), which also gave the harmonic vibrations. That used x2c-TZVPPall on C and H, and the energies' basis on other atoms.", "energies": "Single points on those structures, each with a search for lower electronic states, in x2c-TZVPPall (quadruple zeta from K on) with added diffuse functions, and with no counterpoise correction. Open shells are unrestricted, and so is a singlet where that lowers it. Each species has the spin that is lowest in ωB97M-V, which is the main method. ωB97M(2) is a double hybrid. Its second-order term can fail badly for a partly filled d shell, above all in the first row.", "CCSD(T)": "On restricted Hartree–Fock orbitals, in x2c-TZVPPall, plus MP2's change on going to x2c-QZVPPall with added diffuse functions. Hf to Hg instead have cc-pwCVTZ-PP and cc-pwCVQZ-PP, with core potentials. The valence is correlated, with any shells just under it, and the rest is frozen. It isn't extrapolated to a complete basis.", "thermal_terms": "An ideal gas at 1 bar, of rigid rotors with PBE0-D3(BJ)'s unscaled harmonic vibrations. The entropy of modes under about 100 cm⁻¹ is damped by Grimme's formula. Only one conformer counts, so entropies and free energies of floppy molecules are rough. All the methods share these terms, and the spin–orbit shift.", "charges_and_bond_orders": "Intrinsic charges and spin populations come from the DFT code's own form of intrinsic atomic orbitals, and bond orders are Wiberg–Mayer indices in similar orbitals.", "spin_orbit_coupling": "Its shift is that of self-consistent two-component PBE0, in a triple-zeta basis with spin–orbit core potentials on heavy atoms. A light degenerate radical has its first-order lowering instead, and a free F, Cl or Br atom has its hydride's shift plus that lowering (an atom's from the DFT code's built-in PBE atom)."}, "check_against_measurements": "This reaction counts as unchecked, as the check had too few cases like it. On 25 measured binding enthalpies of neutral ligands (mostly CO on transition metals, and amines and ethers on group 13), ωB97M-V is off by a mean of 13 kJ/mol (12%), and misses the marks that were set beforehand.", "check_of_the_search": "Of 139 random reactions that were searched again, with 2.5 times the effort and other random starts, 0 of 263 species and 2 of 32 saddles came out over 4 kJ/mol lower. The largest fall in a barrier was 41 kJ/mol (13%). The reaction enthalpies moved by a mean of 0.1 kJ/mol (0.04%). That leaves out 1 whose repeat hadn't ended.", "products_less_reactants": {"enthalpy_at_298_K_kJ_per_mol": {"ωB97M-V": 157.3, "PBE0-D3(BJ)": 170.2, "r²SCAN-D4": 177.7, "ωB97M(2)": 178.5, "CCSD(T)": 170.5}, "agreement": "The 5 values agree on its sign. They span 21 kJ/mol, or 14% of ωB97M-V's.", "its_parts_kJ_per_mol": {"ωB97M-V electronic energy": 167.5, "spin–orbit shift": -0.5, "PBE0-D3(BJ) zero-point energy": -13.9, "heating to 298 K": 4.2}, "PBE0-D3(BJ)_entropy_at_298_K_J_per_mol_K": 172, "ωB97M-V_Gibbs_energy_at_1_bar_kJ_per_mol": {"298 K": 106, "500 K": 71, "700 K": 37}, "D3(BJ)_dispersion's_part_of_PBE0's_value_kJ_per_mol": 20.4}, "the_broken_bond_in_PBE0-D3(BJ)": {"ligand": "C2H4", "binds": "by 2 of its 2 possible donor atoms", "distances_Å": {"Rh–C": [2.108, 2.108]}, "sum_of_those_bonds'_orders": 1.06, "ligand's_intrinsic_charge_e": -0.21, "ligand's_Bader_charge_e": -0.15, "electronic_energy_to_part_the_unrelaxed_fragments_kJ_per_mol": 257, "their_relaxation_afterwards_kJ_per_mol": {"the rest": -27, "the ligand": -49}}, "ceilings_on_the_rate": {"method": "A rough ceiling, as no path was searched: the equilibrium constant, times the rate at which the two products would rejoin if every collision of hard spheres 5 Å across did so, and at most kT/h. A barrier to rejoining, a change of spin or the need to line up makes the real rate lower, perhaps by powers of ten. It's the forward rate alone, in the high-pressure limit, so a small molecule at a reactor's pressure can be far slower, and a surface far faster. The rates aren't checked against measurements, and an error of 10 kJ/mol changes one 8-fold at 300 °C. The methods share their entropies, whose error can be tenfold too, and isn't in the spread.", "200 °C": {"log10_of_the_rate_per_s": {"ωB97M-V": 1.5, "PBE0-D3(BJ)": 0.1, "r²SCAN-D4": -0.7, "ωB97M(2)": -0.8, "CCSD(T)": 0.1}, "spread_across_methods_in_powers_of_ten": 2.3, "in_ωB97M-V": {"set_by": "the products' parting", "ΔH_kJ_per_mol": 156, "log10_of_the_prefactor_of_exp(−ΔH/RT)_per_s": 18.8}}, "300 °C": {"log10_of_the_rate_per_s": {"ωB97M-V": 4.5, "PBE0-D3(BJ)": 3.3, "r²SCAN-D4": 2.7, "ωB97M(2)": 2.6, "CCSD(T)": 3.3}, "spread_across_methods_in_powers_of_ten": 1.9, "in_ωB97M-V": {"set_by": "the products' parting", "ΔH_kJ_per_mol": 155, "log10_of_the_prefactor_of_exp(−ΔH/RT)_per_s": 18.7}}, "400 °C": {"log10_of_the_rate_per_s": {"ωB97M-V": 6.6, "PBE0-D3(BJ)": 5.6, "r²SCAN-D4": 5.0, "ωB97M(2)": 4.9, "CCSD(T)": 5.6}, "spread_across_methods_in_powers_of_ten": 1.7, "in_ωB97M-V": {"set_by": "the products' parting", "ΔH_kJ_per_mol": 154, "log10_of_the_prefactor_of_exp(−ΔH/RT)_per_s": 18.5}}}, "species": [{"species": "Rh(EtCp)(C2H4)2", "name": "(ethylcyclopentadienyl)bis(ethylene)rhodium", "formula": "C11H17Rh", "spin": "singlet", "spins_tried": ["singlet", "triplet"], "starts_relaxed": {"by the learned potential": 50, "by DFT, until clearly higher": 5}, "in_PBE0-D3(BJ)": {"bonds_to_the_centre": [{"ligand": "EtCp", "count": 1, "binds": "by 5 of its 5 possible donor atoms", "distances_Å": {"Rh–C": [2.195, 2.214, 2.236, 2.265, 2.28]}, "sum_of_those_bonds'_orders": 1.1, "ligand's_intrinsic_charge_e": -0.33}, {"ligand": "C2H4", "count": 2, "binds": "by 2 of its 2 possible donor atoms", "distances_Å": {"Rh–C": [2.105, 2.108]}, "sum_of_those_bonds'_orders": 1.06, "ligand's_intrinsic_charge_e": -0.22}], "angles_degrees": {"C2H4–Rh–C2H4": [95], "C2H4–Rh–EtCp": [132, 133]}, "centre's_charge_e": {"intrinsic": 0.76, "Bader": 0.51}, "dipole_moment_D": 1.15, "highest_filled_level_eV": -5.62, "orbital_gap_eV": 5.25, "zero_point_energy_kJ_per_mol": 656.0, "entropy_at_298_K_J_per_mol_K": 474, "strongest_harmonic_infrared_bands_[cm⁻¹,km/mol]": [[797, 28], [1226, 28], [1242, 35], [3130, 99], [3228, 46]], "atoms_Å": "Rh 0.000 0.000 0.000; C 0.975 -2.022 0.300; C -0.386 -2.247 0.017; C -1.385 -2.966 0.862; C -1.115 -2.882 2.354; C -0.641 -1.689 -1.280; C 0.565 -1.175 -1.816; C 1.554 -1.325 -0.806; H 1.491 -2.302 1.204; H -1.410 -4.017 0.551; H -2.381 -2.572 0.641; H -1.083 -1.841 2.680; H -0.159 -3.342 2.612; H -1.891 -3.400 2.920; H -1.598 -1.709 -1.780; H 0.700 -0.728 -2.787; H 2.587 -1.022 -0.882; C -1.769 0.618 0.966; C -1.680 1.233 -0.298; H -2.422 -0.238 1.105; H -1.603 1.198 1.866; H -1.439 2.287 -0.369; H -2.270 0.858 -1.127; C 1.078 1.188 1.368; C 1.176 1.748 0.080; H 1.905 0.615 1.774; H 0.456 1.660 2.118; H 2.079 1.608 -0.504; H 0.629 2.649 -0.163"}}, {"species": "Rh(EtCp)(C2H4)", "name": "(ethylcyclopentadienyl)(ethylene)rhodium", "formula": "C9H13Rh", "spin": "singlet", "spins_tried": ["singlet", "triplet"], "electronic_energies_of_other_low_spins_over_this_one_kJ_per_mol": {"triplet": {"ωB97M-V": 37.6, "PBE0-D3(BJ)": 35.0, "r²SCAN-D4": 33.5, "ωB97M(2)": 53.2}}, "starts_relaxed": {"by the learned potential": 110, "by DFT, until clearly higher": 7}, "in_PBE0-D3(BJ)": {"bonds_to_the_centre": [{"ligand": "EtCp", "count": 1, "binds": "by 5 of its 5 possible donor atoms", "distances_Å": {"Rh–C": [2.067, 2.21, 2.212, 2.261, 2.263]}, "sum_of_those_bonds'_orders": 1.53, "ligand's_intrinsic_charge_e": -0.25}, {"ligand": "C2H4", "count": 1, "binds": "by 2 of its 2 possible donor atoms", "distances_Å": {"Rh–C": [2.064, 2.064]}, "sum_of_those_bonds'_orders": 1.2, "ligand's_intrinsic_charge_e": -0.35}], "angles_degrees": {"C2H4–Rh–EtCp": [146]}, "centre's_charge_e": {"intrinsic": 0.59, "Bader": 0.42}, "dipole_moment_D": 1.15, "highest_filled_level_eV": -5.2, "orbital_gap_eV": 3.34, "zero_point_energy_kJ_per_mol": 508.0, "entropy_at_298_K_J_per_mol_K": 426, "strongest_harmonic_infrared_bands_[cm⁻¹,km/mol]": [[804, 63], [1200, 64], [3050, 29], [3130, 52], [3198, 26]], "atoms_Å": "Rh 0.000 0.000 0.000; C 0.049 2.077 -0.759; C -0.884 1.840 0.326; C -2.350 2.104 0.283; C -2.668 3.567 0.575; C -0.105 1.596 1.526; C 1.233 1.516 1.141; C 1.327 1.811 -0.269; H -0.216 2.352 -1.767; H -2.854 1.462 1.009; H -2.737 1.830 -0.701; H -3.744 3.746 0.541; H -2.192 4.224 -0.154; H -2.309 3.855 1.565; H -0.505 1.450 2.517; H 2.066 1.271 1.783; H 2.242 1.821 -0.842; C -1.295 -1.205 -1.063; C -1.382 -1.498 0.328; H -0.749 -1.889 -1.711; H -2.094 -0.674 -1.570; H -0.902 -2.399 0.706; H -2.247 -1.193 0.907"}}, {"species": "C2H4", "name": "ethylene", "formula": "C2H4", "smiles": "C=C", "spin": "singlet"}], "run_times": ["search over shapes, conformers and spins, with the learned potential OrbMol-v2, 3 runs (6 to 29 atoms): 14 to 355 s each on 4 vCPUs (AMD EPYC).", "PBE0-D3(BJ) relaxations and vibrations, in the DFT code (29 atoms): 564 s on 16 vCPUs (AMD EPYC).", "single points in four functionals, with PBE0's charges and bond orders, in the DFT code (29 atoms): 300 s on 16 vCPUs (AMD EPYC).", "PBE0-D3(BJ) relaxations and vibrations, in the DFT code (23 atoms): 1,737 s on 8 vCPUs (AMD EPYC).", "single points in four functionals, with PBE0's charges and bond orders, in the DFT code, 2 runs (23 atoms): 379 to 809 s each on 8 vCPUs (AMD EPYC).", "PBE0-D3(BJ) relaxations and vibrations, in the DFT code (6 atoms): 10 s on 4 vCPUs (AMD EPYC).", "single points in four functionals, with PBE0's charges and bond orders, in the DFT code (6 atoms): 17 s on 4 vCPUs (AMD EPYC).", "PBE0 single points without and with spin–orbit coupling, in the DFT code, 2 runs (23 to 29 atoms): 27 to 47 s each on 8 vCPUs (AMD EPYC).", "CCSD(T) in a triple-zeta basis, and MP2 in a quadruple-zeta one, in the DFT code, 2 runs (23 to 29 atoms): 38 to 75 s each on one H200.", "PBE0 single points without and with spin–orbit coupling, in the DFT code (6 atoms): 3 s on 4 vCPUs (AMD EPYC).", "CCSD(T) in a triple-zeta basis, and MP2 in a quadruple-zeta one, in the DFT code (6 atoms): 5 s on 4 vCPUs (AMD EPYC).", "PBE0-D3(BJ) single points of the two unrelaxed fragments, in the DFT code (23 atoms): 80 s on 8 vCPUs (AMD EPYC)."]}